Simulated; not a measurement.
{"formula": "LaBiGeO5", "space_group": "Pbca", "property": "refractive index and optical absorption", "method": {"name": "r²SCAN by independent particles, moved to HSE06's gap, without excitons, local fields, phonons or spin–orbit coupling", "program": "dft", "known_error": "In our tests on 54 crystals with direct gaps over 1.2 eV, it missed the refractive index measured below the gap by 3% on average, while Abbe numbers were about a quarter too high, and absorption near the edge was often only half the measured."}, "notes": ["If p, d or f levels of Bi form a band edge, spin–orbit coupling mixes them, which can brighten a weak or forbidden transition, though not one that parity forbids, and can shrink the spread between polarisations. r²SCAN misplaces the f levels of La, so the transitions from or to them are unreliable.", "The onsets share the error of HSE06's gap. In our tests on 56 compounds of Tl, Pb or Bi, HSE06 without spin–orbit coupling missed the measured gap by 0.5 eV on average, and was usually too wide.", "The remaining notes are on the crystal's structure and ground state.", "With spin–orbit coupling a gap in r²SCAN is usually too narrow, so it needn't be nearer the real one than the gap without."], "caution": "Some of these results are doubtful; see the notes after them.", "structure": {"cell": {"a": 5.542, "b": 15.465, "c": 11.601}, "sites": [["La", "8c", 0.0102, 0.0531, 0.1402], ["Bi", "8c", 0.0526, 0.7406, 0.1539], ["Ge", "8c", 0.0111, 0.1016, 0.5926], ["O", "8c", 0.0636, 0.1986, 0.671], ["O", "8c", 0.1216, 0.5233, 0.8196], ["O", "8c", 0.1726, 0.6307, 0.0256], ["O", "8c", 0.2006, 0.5704, 0.5436], ["O", "8c", 0.2435, 0.1569, 0.2628]], "relaxed_in": "r²SCAN", "starting_structure": "a guess, made by putting other elements into another crystal's structure, and relaxing or resizing it with learned potentials"}, "values": {"refractive_index_at_long_wavelengths": 2.0, "electronic_permittivity": 3.98, "refractive_index_at_589_nm": 2.04, "refractive_index_at_589_nm_by_polarisation": {"along a": 2.05, "along b": 2.03, "along c": 2.04}, "birefringence_at_long_wavelengths": 0.016, "birefringence_at_589_nm": 0.016, "abbe_number": 31, "onset_of_direct_absorption_at_1_per_μm_eV": 5.07, "onset_above_band_gap_eV": 0.23, "onset_of_direct_absorption_at_10_per_μm_eV": 5.28, "direct_absorption_at_589_nm_per_μm": 0, "efficiency_of_an_ideal_solar_cell_0.5_μm_thick_by_direct_absorption_percent": 0.0}, "ground_state": {"method": "r²SCAN", "program": "dft", "energy_above_hull_meV_per_atom": 0, "magnetic_order": "none"}, "notes_on_the_results": {"notes": ["Every transition is moved up by 0.81 eV, which makes the least direct gap 4.91 eV, as in HSE06. The band gap in HSE06 is 4.84 eV, and without phonons nothing is absorbed between the two.", "The transition across r²SCAN's least direct gap, at Γ, is forbidden or nearly so: its Kane energy 2|p|²/m is under 0.01 eV. The first transition at that point whose mean Kane energy is 1 eV or more lies 0.15 eV higher.", "Some polarisation reaches 1 per μm at 5.05 eV, and at 5.21 eV all of them do, a spread of 0.16 eV. By axis, it is first reached at 5.21 eV along a, 5.05 eV along b and 5.18 eV along c.", "Up to 12 eV, the mean ε₂, smoothed by 0.1 eV, has a peak of 5.5 at 7.0 eV.", "Spin–orbit coupling, which is left out, narrows the least direct gap by 0.36 eV, and may move the onsets by as much.", "The remaining notes are on the crystal's structure and ground state.", "The ground state's band edges weren't searched for again with spin–orbit coupling, so its gap with that may be too wide.", "Without spin–orbit coupling, a wide gap in r²SCAN of an oxide of Bi is typically within about 10% of the measured edge of absorption."]}, "run_times": {"this_property": ["HSE06 single point with band energies (64 atoms, 6 k-points, bands at 6 k-points): 64 s on 32 vCPUs (Intel Xeon).", "r²SCAN single point with independent-particle optics (64 atoms, 16 k-points, 8-point k-mesh for the optics, 580 bands, k·p interpolation between the k-points): 3.1 min on 16 vCPUs (AMD EPYC).", "r²SCAN single point with independent-particle optics (64 atoms, 16 k-points, 1 k-point for the optics, 210 empty bands): 65 s on 16 vCPUs (AMD EPYC).", "Together these used 1.7 vCPU-hours."]}}